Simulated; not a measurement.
{"formula": "PuCl4F", "space_group": "I4/m", "property": "effective masses", "method": {"name": "r²SCAN+rVV10 without spin–orbit coupling or phonons, as the bare bands' conductivity masses, averaged over each edge's carriers at 300 K", "program": "The DFT code and BoltzTraP2 26.3.1"}, "notes": ["A carrier's mass is the harmonic mean over directions.", "The distance to the next band is the least at one k-point, among the states within 0.1 eV of the edge.", "The masses are averaged over magnetic domains.", "The moments are held in their order, which a real crystal may have lost at 300 K. Another order, even of nearly the same energy, can halve or double a heavy mass.", "Values are capped at 50 mₑ. A heavier mass is only rough, and the interpolation's noise can make it far too light.", "In reality an actinide's 5f bands are much changed by spin–orbit coupling and by correlation, which are left out, so the figures for any edge that is made of them are only a rough guide.", "The remaining notes are on the crystal's structure and ground state.", "A partly filled 5f shell has several states in r²SCAN, and a calculation can end in one that is up to 0.1 eV per atom above the lowest, with another gap and another ranking of the magnetic orders.", "r²SCAN puts the filled 5f levels of plutonium too high and the empty ones too low, so the real gap may be much wider than r²SCAN's, as it was by 1.5 to 2 eV in our tests of three dioxides.", "r²SCAN+rVV10 can choose the wrong magnetic order, or give one to a crystal that really has none."], "caution": "Some of these results are doubtful; see the notes after them.", "structure": {"cell": {"a": 8.502, "c": 4.433}, "sites": [["Pu", "2a", 0, 0, 0], ["Cl", "8h", 0.0779, 0.2788, 0], ["F", "2b", 0, 0, 0.5]], "relaxed_in": "r²SCAN+rVV10", "starting_structure": "a calculated one from the Alexandria database"}, "values": {"electron_mass_mₑ": "over 50", "electron_masses_by_direction_mₑ": {"in the ab plane": "over 50", "along c": "over 50"}, "electron_density_of_states_mass_mₑ": 33, "effective_density_of_conduction_states_at_300_K_per_cm3": 4.7e+21, "distance_to_the_next_conduction_band_of_its_spin_eV": 0.19, "hole_mass_mₑ": 6.6, "hole_masses_by_direction_mₑ": {"in the ab plane": 5.2, "along c": 14}, "hole_density_of_states_mass_mₑ": 11, "effective_density_of_valence_states_at_300_K_per_cm3": 9e+20, "distance_to_the_next_valence_band_of_its_spin_eV": 0.02}, "ground_state": {"method": "r²SCAN+rVV10", "program": "dft", "energy_above_hull_meV_per_atom": 121, "magnetic_order": "antiferromagnetic"}, "notes_on_the_results": {"notes": ["Electrons: 700 mₑ in the ab plane and 1700 along c, with a harmonic mean of 870. Their density-of-states mass, with all bands and valleys, is 32.9 mₑ. At the edge's own wavevector, the next band of its spin lies 0.30 eV higher. Among the states within 0.1 eV of the edge, that vertical distance falls to about 0.19 eV.", "HSE06 puts a band edge in another valley, so the masses may differ from these.", "The gap of these bands, 1.11 eV, is well under HSE06's, 2.13, so their edges may be other states than the real ones, or have other shapes.", "The magnetic cell is twice as large as the crystal's primitive cell. That folds the bands, so the next band can be the same one, brought from another wavevector.", "The remaining notes are on the crystal's structure and ground state.", "The ground state's moments on plutonium are the spins alone, without the orbital moments that spin–orbit coupling brings. The real moments on plutonium, and their order, may be quite different, or they may vanish."], "on_the_method": {"known_error": "We have no test on magnets or on bands as narrow as its electrons' and holes', whose masses depend strongly on the functional, and whose real carriers often hop as small polarons."}}, "run_times": {"this_property": ["r²SCAN+rVV10 single point with band energies, 5 runs (12 atoms, 180 k-points, spin-polarised): from 3.4 min (bands at 1 k-point) to 4.5 min (bands at 109 k-points) on 16 vCPUs (Intel Xeon), summing to 19 min.", "BoltzTraP2, band interpolation and Boltzmann transport (12 atoms, 18 bands, 378 irreducible k-points): 8 s on 4 vCPUs (AMD EPYC).", "Together these used 5.1 vCPU-hours."]}}